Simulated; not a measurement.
{"formula": "ZnTiSiO5", "space_group": "Cc", "property": "relaxed structure and formation energy", "method": {"name": "r²SCAN", "program": "dft", "known_error": "On oxides and halides in our tests, it missed measured formation enthalpies by 0.07 eV per atom and volumes by 1% on average. Its competing phases and elements may have used one too. Put on one zero, their energies agreed within 0.13 meV per atom in nine of ten, but about one magnetic run in fifty ended in another state."}, "notes": ["A learned potential took the relaxation's first steps, and DFT finished it. No distortion of lower symmetry was looked for, except any that an order of spins or orbitals brings, so the crystal may be unstable against one.", "The hull is built from a list of measured and predicted phases of these elements, in the same method. Most of those were relaxed by a learned potential and then loosely by DFT, which in a few left the potential's cell as it was.", "In our tests the cohesive energies of 22 transition metals missed by 0.4 eV per atom on average, and a compound carries its elements' errors in proportion.", "A label such as O1 counts that element's sites, in the structure's order.", "The formation energy is relative to hcp Zn, ω-Ti (lower in r²SCAN than its usual form), diamond Si and O₂ molecules.", "Our list of phases has no other structure of this formula, so none was compared.", "The relaxed crystal is itself among the listed phases, one from the Materials Project.", "In a wide-gap oxide of Ti, V, Nb, Ta, Mo or W, the gap in r²SCAN is typically 0 to 15% below the measured edge of absorption, by our tests."], "values": {"formation_energy_eV_per_atom": -2.752, "energy_above_hull_meV_per_atom": 52, "cohesive_energy_eV_per_atom": 5.88, "band_gap_eV": 3.46, "gap_is_direct": false, "least_direct_gap_eV": 3.5, "density_g_per_cm3": 3.92, "volume_Å3_per_atom": 11.73, "magnetic_order": "none", "dimensions_of_bonding": 3, "is_polar": true, "nearest_neighbours_Å": {"Si–O": 1.62, "Ti–O": 1.81, "Zn–O": 1.93}, "neighbours": {"Zn": "4 O (2 at 1.93, 1 at 2.01 and 1 at 2.03 Å) [ZnO₄, with angles of 85 to 155°]", "Ti": "6 O at 1.81 to 2.13 Å [TiO₆ octahedron, uneven bonds, angles 81 to 99°]", "Si": "4 O (2 at 1.62 and 2 at 1.63 Å) [SiO₄ tetrahedron]", "O1, O3 and O5": "1 Si at 1.62 to 1.63 Å, 1 Ti at 1.97 to 2.13 Å and 1 Zn at 1.93 to 2.03 Å", "O2": "2 Ti at 1.81 and 2.10 Å and 1 Zn at 1.93 Å", "O4": "1 Si at 1.62 Å and 1 Ti at 1.84 Å (Si–O–Ti 144°)"}, "shortest_distances_of_other_pairs_Å": {"Zn–Ti": 2.91, "Zn–Si": 3.09, "Ti–Si": 3.29, "Ti–Ti": 3.64, "Zn–Zn": 3.87}, "lowest_mixture_of_other_formulas": [{"formula": "Zn2SiO4", "space_group": "R-3", "share_of_atoms": 0.438, "formation_energy_eV_per_atom": -2.263, "structure_is_from": "the Materials Project"}, {"formula": "TiO2", "space_group": "I4_1/amd", "share_of_atoms": 0.375, "formation_energy_eV_per_atom": -3.326, "structure_is_from": "the Materials Project"}, {"formula": "SiO2", "space_group": "P3_221", "share_of_atoms": 0.188, "formation_energy_eV_per_atom": -3.021, "structure_is_from": "the Materials Project"}], "energy_above_that_mixture_meV_per_atom": 52}, "structure": {"cell": {"a": 7.099, "b": 8.088, "c": 7.268, "beta": 115.95}, "sites": [["Zn", "4a", 0, 0.2072, 0], ["Ti", "4a", 0.1207, 0.4926, 0.3513], ["Si", "4a", 0.1398, 0.154, 0.6275], ["O", "4a", 0.0749, 0.2723, 0.773], ["O", "4a", 0.1373, 0.4114, 0.1265], ["O", "4a", 0.2091, 0.2741, 0.4873], ["O", "4a", 0.3397, 0.0425, 0.7721], ["O", "4a", 0.4517, 0.4715, 0.9916]], "relaxed_in": "r²SCAN", "before_relaxation": {"source": "a calculated one from the Alexandria database", "space_group": "Cc", "cell": {"a": 7.202, "b": 8.162, "c": 7.394, "beta": 115.97}, "sites": [["Zn", "4a", 0, 0.2074, 0], ["Ti", "4a", 0.1215, 0.4913, 0.3506], ["Si", "4a", 0.1422, 0.1545, 0.6303], ["O", "4a", 0.0796, 0.2729, 0.7766], ["O", "4a", 0.1381, 0.4115, 0.1293], ["O", "4a", 0.2096, 0.2748, 0.4898], ["O", "4a", 0.3428, 0.0439, 0.773], ["O", "4a", 0.4546, 0.4711, 0.9965]]}}, "notes_on_the_results": {"notes": ["Through its 4 O, Zn shares edges with 2 Ti, and corners with 1 Ti and 3 Si. Through its 6 O, Ti shares edges with 2 Zn, and corners with 1 Zn, 2 Ti (Ti–O–Ti 137°) and 4 Si. Through its 4 O, Si shares corners with 3 Zn and 4 Ti.", "The TiO₂ in the mixture lies 14 meV per atom below its usual form, which is in space group P4_2/mnm (COD 9001681).", "No moments survive from a start with parallel spins.", "The band gap is indirect, from the zone-boundary point k = (0.5, 0.5, −0.5) to Γ. The least direct gap lies at Γ. Here k is in the reciprocal axes of the conventional cell."]}, "run_times": {"relaxation_and_ground_state": ["The learned potential PET-MAD, first guess at the structure, which DFT may not use (16 atoms): 15 s on 4 vCPUs (AMD EPYC).", "r²SCAN single point (16 atoms, 63 k-points, spin-polarised): 37 s on 4 vCPUs (AMD EPYC).", "r²SCAN single point (16 atoms, 243 k-points): 10 s on 16 vCPUs (AMD EPYC).", "r²SCAN relaxation (16 atoms, 63 k-points, 7 steps): 18 s on 16 vCPUs (AMD EPYC).", "r²SCAN single point with band energies (16 atoms, 63 k-points, bands at 90 k-points): 13 s on 16 vCPUs (AMD EPYC).", "r²SCAN single point with band energies (16 atoms, 63 k-points, bands at 12 k-points): 16 s on 4 vCPUs (AMD EPYC).", "Together these used 15 vCPU-minutes."]}}